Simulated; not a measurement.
{"formula": "AcIn2PuTe4", "space_group": "P2/m", "property": "magnetic ground state among collinear orders", "method": {"name": "r²SCAN+rVV10", "program": "dft", "known_error": "On compounds of Ce, Yb and the actinides in our tests, it told rightly whether a magnet has a net moment or is an antiferromagnet in 29 of 41, and gave moments to 30 of 43 that have no magnetic order."}, "notes": ["The moments are spins alone, and a site's is that within a sphere whose radius is about 0.4 of its atom's shortest bond.", "The values with spin–orbit coupling rest on a further run, with no atom moved and the spins started along c. All the others leave it out. A small change in an actinide's spin doesn't show that the coupling matters little.", "A partly filled 5f shell has several states in r²SCAN, and a calculation can end in one that is up to 0.1 eV per atom above the lowest, with another gap and another ranking of the magnetic orders.", "The moments on plutonium are the spins alone, without the orbital moment, which opposes the spin and is usually as large or larger. The real moments on plutonium, and their order, may be quite different, or they may vanish. With five 5f electrons plutonium's real moment is about 1 μB at most, and with six it is zero, so a larger spin here doesn't mean a larger real moment."], "caution": "Some of these results are doubtful; see the notes after them.", "values": {"magnetic_order": "antiferromagnetic", "kind_of_order_is_decided_in_this_method": true, "net_moment_μB_per_formula_unit": 0.0, "site_moments_μB": {"Pu": [5.04, -5.04]}, "with_spin_orbit": {"sizes_of_spin_moments_μB": {"Pu": 4.85}}, "without_it_on_the_same_k_points": {"sizes_of_spin_moments_μB": {"Pu": 5.04}}, "list_of_orders": [{"order": "the ground state's order (spins opposed in all of the Pu–Pu pairs at 4.61 Å, none at 8.01 Å and all at 8.42 Å)", "energy_meV_per_magnetic_atom": -8.3}, {"order": "spins opposed in none of the Pu–Pu pairs at 4.61 Å, all at 8.01 Å and none at 8.42 Å", "energy_meV_per_magnetic_atom": -7.1}, {"order": "spins opposed in all of the Pu–Pu pairs at 4.61 Å, all at 8.01 Å and none at 8.42 Å", "energy_meV_per_magnetic_atom": -6.7}, {"order": "spins opposed in none of the Pu–Pu pairs at 4.61 Å, none at 8.01 Å and all at 8.42 Å", "energy_meV_per_magnetic_atom": -5.5}, {"order": "parallel spins", "energy_meV_per_magnetic_atom": 0}]}, "structure": {"cell": {"a": 7.997, "b": 4.609, "c": 8.418, "beta": 108.46}, "sites": [["In", "1a", 0, 0, 0], ["In", "1e", 0.5, 0.5, 0], ["Ac", "1f", 0, 0.5, 0.5], ["Pu", "1g", 0.5, 0, 0.5], ["Te", "2m", 0.2583, 0, 0.7353], ["Te", "2n", 0.2699, 0.5, 0.2722]], "relaxed_in": "r²SCAN+rVV10", "starting_structure": "a calculated one from the Alexandria database"}, "ground_state": {"method": "r²SCAN+rVV10", "program": "dft", "energy_above_hull_meV_per_atom": 89}, "notes_on_the_results": {"notes": ["By their coarse meshes of k-points, the list's energies can be several meV off.", "Spins are opposed in all of the Pu–Pu pairs at 4.61 Å. The spins form alternating (011) layers, 4.0 Å apart.", "This is the lowest state found from eight collinear starts. The list's distances and energies, per Pu, are from rougher runs with fewer k-points, on the structure relaxed from parallel spins. With the two compared states relaxed and with the full k-points, this state lies 7.4 meV per Pu below parallel spins. The list leaves out further states, from −3.9 up.", "In r²SCAN+rVV10, a gap as narrow as this crystal's is often half the real one, or less."]}}